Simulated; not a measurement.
{"formula": "Cs2NbBr6", "space_group": "Fm-3m", "property": "magnetic ground state among collinear orders", "method": {"name": "r²SCAN+rVV10", "program": "dft", "known_error": "On insulators without a U in our tests, it told rightly whether a magnet has a net moment or is an antiferromagnet in 124 of 135, missed measured ordered moments by 0.4 μB on average, and gave an order to 9 of 22 that really have none. Its competing phases and elements may have used any of our builds. Put on one zero, their energies agreed within 0.13 meV per atom in nine of ten, but about one magnetic run in fifty ended in another state."}, "notes": ["The moments are spins alone, and a site's is that within a sphere whose radius is about 0.4 of its atom's shortest bond. That holds only a third to three quarters of a 4d or 5d ion's spin.", "Without a U, the gap in r²SCAN+rVV10 of a compound with moments on an open d shell can be several times too narrow."], "caution": "Some of these results are doubtful; see the notes after them.", "structure": {"cell": {"a": 10.69}, "sites": [["Cs", "8c", 0.25, 0.25, 0.25], ["Nb", "4a", 0, 0, 0], ["Br", "24e", 0.2417, 0, 0]], "relaxed_in": "r²SCAN+rVV10", "starting_structure": "a calculated one, made by putting other elements into a structure from the Materials Project or the Crystallography Open Database and relaxing it with the learned potential PET-OMat"}, "values": {"magnetic_order": "ferromagnetic", "kind_of_order_is_decided_in_this_method": true, "net_moment_μB_per_formula_unit": 1.0, "magnetisation_T": 0.038, "site_moments_μB": {"Nb": 0.7}, "list_of_orders_from_another_structure_or_filling": [{"order": "parallel spins", "energy_meV_per_magnetic_atom": 0}, {"order": "spins opposed in 1/3 of the Nb–Nb pairs at 7.54 Å", "energy_meV_per_magnetic_atom": 3.6}, {"order": "spins opposed in all of the Nb–Nb pairs at 7.54 Å", "energy_meV_per_magnetic_atom": 99}]}, "ground_state": {"method": "r²SCAN+rVV10", "program": "dft", "energy_above_hull_meV_per_atom": 0}, "notes_on_the_results": {"notes": ["By their coarse meshes of k-points, the list's energies can be several meV off.", "The runs in the list of orders had another structure, spin state or filling of the orbitals than the ground state, so their energies don't measure the coupling of its spins.", "This is the lowest state found from 11 collinear starts. The list's distances and energies, per Nb, are from rougher runs with fewer k-points, on one structure close to the final one. With the two compared states relaxed and with the full k-points, the best other state lies 3.5 meV per Nb higher. In the list, the state at +99 is a metal.", "Parallel spins gain 104 meV per Nb on leaving the crystal's symmetry, under which the electrons share a degenerate level's orbitals equally. That comes from filling some of those orbitals rather than others, together with the distortion, and mostly from the filling if the atoms hardly move.", "A distortion to a lower symmetry strains the crystal by up to 0.6% and shifts atoms by up to 0.01 Å, which is averaged out in the structure that is given."]}}